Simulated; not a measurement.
{"formula": "MnVI6", "space_group": "C2/m", "property": "Bader charges", "method": {"name": "r²SCAN+U+rVV10 (U = 1.7 eV on Mn and 1 eV on V), with Bader's analysis of the density", "program": "our DFT code", "known_error": "In our tests on over 100 crystals, our DFT code's and VASP's mean charges of an element differed by 0.01 e in the median, and by about 0.3 e at most, in perchlorates, where our DFT code's match a calculation with all the electrons."}, "notes": ["A Bader charge is not an oxidation state: in a salt it's usually smaller, and in an alloy it also counts how the atoms share the space.", "Our own script averages the atoms' charges, and gives any maximum of the density on a bond between two like atoms of a non-metal or metalloid to those atoms.", "Electrons between the atoms, as in an electride, count as an atom's unless the density has a maximum there.", "The values leave out spin–orbit coupling.", "The remaining notes are on the crystal's structure and ground state.", "r²SCAN+U+rVV10 can choose the wrong magnetic order, or give one to a crystal that really has none."], "caution": "The crystal's structure or ground state is in some doubt; see the notes after the results.", "values": {"mean_charges_e": {"Mn": 1.2, "V": 1.42, "I": -0.44}, "mean_basin_volumes_Å3": {"Mn": 12.6, "V": 11.4, "I": 43.2}}, "structure": {"cell": {"a": 7.009, "b": 11.914, "c": 6.79, "beta": 91.72}, "sites": [["Mn", "2a", 0, 0, 0], ["V", "2c", 0, 0, 0.5], ["I", "4i", 0.3194, 0, 0.756], ["I", "8j", 0.1586, 0.1617, 0.2645]], "relaxed_in": "r²SCAN+U+rVV10 (U = 1.7 eV on Mn and 1 eV on V)", "starting_structure": "a calculated one from the Alexandria database"}, "ground_state": {"method": "r²SCAN+U+rVV10", "program": "our DFT code", "energy_above_hull_meV_per_atom": 88, "magnetic_order": "ferromagnetic"}, "notes_on_the_results": {"notes": ["The remaining notes are on the crystal's structure and ground state.", "The crystal's relaxation moved far from the starting structure.", "The crystal comes out as a metal with its U, which suits insulators: a U favours moments, and an order of charges or orbitals that would open a gap can be missed."]}, "run_times": {"this_property": ["Our DFT code, r²SCAN+U+rVV10 single point with Bader charges (8 atoms, 384 k-points, spin-polarised): 3.7 min on 16 vCPUs (Intel Xeon)."]}}